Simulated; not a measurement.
{"formula": "Li3As11", "space_group": "Cm", "property": "relaxed structure and formation energy", "method": {"name": "r²SCAN", "program": "dft", "known_error": "On compounds other than oxides and halides in our tests, it missed measured formation enthalpies by 0.06 eV per atom and volumes by 1.6% on average. Its competing phases and elements may have used any of our builds. Put on one zero, their energies agreed within 0.13 meV per atom in nine of ten, but about one magnetic run in fifty ended in another state."}, "notes": ["A learned potential took the relaxation's first steps, and DFT finished it. No distortion of lower symmetry was looked for, except any that an order of spins or orbitals brings, so the crystal may be unstable against one.", "The hull is built from a list of measured and predicted phases of these elements, in the same method. Most of those were relaxed by a learned potential and then loosely by DFT, which in a few left the potential's cell as it was.", "A label such as Li1 counts that element's sites, in the structure's order.", "The formation energy is relative to bcc Li and black As (not its usual form).", "Our list of phases has no other structure of this formula, so none was compared."], "structure": {"cell": {"a": 14.117, "b": 8.003, "c": 7.106, "beta": 119.79}, "sites": [["Li", "2a", 0, 0, 0], ["Li", "2a", 0.2987, 0, 0.7739], ["Li", "2a", 0.6034, 0, 0.3706], ["As", "2a", 0.1047, 0, 0.4206], ["As", "2a", 0.5086, 0, 0.9373], ["As", "2a", 0.786, 0, 0.771], ["As", "4b", 0.0132, 0.2386, 0.4627], ["As", "4b", 0.0692, 0.2446, 0.8516], ["As", "4b", 0.2622, 0.2648, 0.9548], ["As", "4b", 0.3238, 0.3452, 0.3295]], "relaxed_in": "r²SCAN", "before_relaxation": {"source": "a guess, made by putting other elements into another crystal's structure, and relaxing or resizing it with learned potentials", "space_group": "Cm", "cell": {"a": 14.057, "b": 8.021, "c": 7.085, "beta": 119.58}, "sites": [["Li", "2a", 0, 0, 0], ["Li", "2a", 0.2963, 0, 0.7794], ["Li", "2a", 0.6008, 0, 0.3702], ["As", "2a", 0.1027, 0, 0.4232], ["As", "2a", 0.5061, 0, 0.9373], ["As", "2a", 0.7846, 0, 0.7729], ["As", "4b", 0.0086, 0.239, 0.4599], ["As", "4b", 0.0663, 0.2456, 0.8497], ["As", "4b", 0.2607, 0.2658, 0.9585], ["As", "4b", 0.3184, 0.3458, 0.3321]]}}, "values": {"formation_energy_eV_per_atom": -0.263, "energy_above_hull_meV_per_atom": 0, "cohesive_energy_eV_per_atom": 2.86, "band_gap_eV": 0.83, "gap_is_direct": false, "least_direct_gap_eV": 1.24, "density_g_per_cm3": 4.03, "volume_Å3_per_atom": 24.88, "magnetic_order": "none", "dimensions_of_bonding": 3, "is_polar": true, "nearest_neighbours_Å": {"As–As": 2.41, "Li–As": 2.59}, "neighbours": {"Li1 and Li2": "4 As at 2.59 to 2.66 Å [LiAs₄, with angles of 96 to 147°]", "Li3": "4 As (1 at 2.68, 2 at 2.69 and 1 at 2.73 Å) [LiAs₄, with angles of 94, 102, 105 and 151°]", "As1, As2 and As3": "2 As at 2.41 Å and 2 Li at 2.59 to 2.73 Å", "As4, As5 and As6": "3 As at 2.41 to 2.47 Å and 1 Li at 2.63 to 2.69 Å", "As7": "3 As (1 at 2.44, 1 at 2.45 and 1 at 2.48 Å)"}, "lowest_mixture_of_other_formulas": [{"formula": "Li3As7", "space_group": "Pbca", "share_of_atoms": 0.51, "formation_energy_eV_per_atom": -0.357, "structure_is_from": "the Materials Project"}, {"formula": "LiAs7", "space_group": "I4_1/acd", "share_of_atoms": 0.49, "formation_energy_eV_per_atom": -0.162, "structure_is_by_analogy": true}], "energy_above_that_mixture_meV_per_atom": -2}, "notes_on_the_results": {"notes": ["Through its 4 As, each Li shares corners with 2 Li (Li–As–Li 109 to 148°).", "The relaxed crystal is itself among the listed phases, one built by analogy with a form of Ag₃P₁₁.", "No moments survive from a start with parallel spins.", "The band gap is indirect, from Γ to the zone-boundary point k = (0, 0, 0.5). The least direct gap lies at the zone-boundary point k = (0, 0, 0.5). Here k is in the reciprocal axes of the conventional cell.", "At its size, the gap in r²SCAN is typically 20 to 40% too narrow, by our tests, and can be under half the real one."]}, "run_times": {"relaxation_and_ground_state": ["The learned potential PET-MAD, first guess at the structure, which DFT may not use (14 atoms): 11 s on 4 vCPUs (AMD EPYC).", "r²SCAN single point (14 atoms, 30 k-points, spin-polarised): 17 s on 4 vCPUs (AMD EPYC).", "r²SCAN single point (14 atoms, 135 k-points): 10 s on 16 vCPUs (Intel Xeon).", "r²SCAN relaxation (14 atoms, 60 k-points, 6 steps): 22 s on 16 vCPUs (Intel Xeon).", "r²SCAN single point with band energies (14 atoms, 72 k-points, bands at 113 k-points): 88 s on 16 vCPUs (Intel Xeon).", "r²SCAN single point with band energies (14 atoms, 72 k-points, bands at 10 k-points): 15 s on 4 vCPUs (AMD EPYC).", "Together these used 35 vCPU-minutes."]}}